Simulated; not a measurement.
{"formula": "La2Rh5ZnB2", "space_group": "P4/mbm", "property": "orbital make-up of the electronic states", "method": {"name": "r²SCAN, with Löwdin's projections of the states", "program": "our DFT code", "known_error": "In our tests on 61 crystals, our DFT code and VASP agreed within 0.05 eV on a centre and 1 point on a share nine times in ten, but another choice of orbitals often changes a share by 10 to 60% of itself, and typically moves a centre by 0.1 eV, or by 0.3 for an early metal's d and 0.7 for a metal's p."}, "notes": ["Our DFT code projects the states on free atoms' orbitals, made orthogonal by Löwdin's method, and our own script averages over energy, so counts and shares are approximate.", "A shell's centre is the mean energy of the middle 80% of its filled states, over all its element's atoms, and its marks are the means around their 10% and 90% points. Its count includes its share of the bonds, so a formally empty shell has one too.", "In our tests against measurement (in arXiv:1505.05245 and arXiv:2007.11150), r²SCAN put the d states of Zn and Cd 1.6 to 3.2 eV too high.", "Energies are from the Fermi level, and states are counted down to −12 eV, or −17 for La 5d, Zn 3d and B 2p. A shell may have gaps between its marks, so its centre is a mean and needn't be a level. Weight in a distant band can pull a mark far out, and the centre too.", "Densities of states are of both spins, and are converged to about 5%, except beside narrow peaks and in dips. Those at the Fermi level are averaged over about 0.1 eV, so beside a steep edge they take in its tail.", "The rest of the states lies in shells that aren't named, such as most elements' outer s, or in no orbital, as between the atoms. Most metals' empty p shells aren't projected on, so their neighbours' counts and shares take in part of that weight.", "The d shell of La is wide enough to take in part of the neighbours' states, so its weight in the filled states and at the Fermi level can be too high.", "The f shell of La is empty in the free atom, so its count is mixed in from other states, and its weight in the filled states and at the Fermi level depends much on the projection."], "structure": {"cell": {"a": 9.722, "c": 3.216}, "sites": [["La", "4g", 0.1775, 0.6775, 0], ["Rh", "2c", 0, 0.5, 0.5], ["Rh", "8j", 0.0693, 0.2254, 0.5], ["Zn", "2a", 0, 0, 0], ["B", "4g", 0.3792, 0.8792, 0]], "relaxed_in": "r²SCAN", "starting_structure": "a calculated one from the Alexandria database"}, "values": {"filled_shells": {"La 5d": {"electrons_per_atom": 2.3, "centre_eV": -3.39, "lower_mark_eV": -6.8, "upper_mark_eV": -1.0}, "La 4f": {"electrons_per_atom": 0.3, "centre_eV": -2.4, "lower_mark_eV": -4.4, "upper_mark_eV": -0.9}, "Rh 4d": {"electrons_per_atom": 8.3, "centre_eV": -2.74, "lower_mark_eV": -4.9, "upper_mark_eV": -1.2}, "Zn 3d": {"electrons_per_atom": 10.0, "centre_eV": -6.83, "lower_mark_eV": -7.0, "upper_mark_eV": -6.6}, "B 2p": {"electrons_per_atom": 2.3, "centre_eV": -3.96, "lower_mark_eV": -6.6, "upper_mark_eV": -1.1}}, "states_at_the_fermi_level_per_eV_per_atom": 0.33, "mean_states_per_eV_per_atom_in_ranges_from_the_fermi_level": {"−1.5 to 0 eV": 0.53, "−0.3 to 0 eV": 0.39, "0 to 0.3 eV": 0.34, "0 to 1.5 eV": 0.4}, "shares_at_the_fermi_level_percent": {"Rh 4d": 51, "B 2p": 13, "La 5d": 12, "La 4f": 2, "the rest": 21}, "states_at_the_fermi_level_per_eV_per_atom_of_its_element": {"La 5d": 0.2, "La 4f": 0.03, "Rh 4d": 0.33, "Zn 3d": 0.006, "B 2p": 0.22}}, "ground_state": {"method": "r²SCAN", "program": "our DFT code", "energy_above_hull_meV_per_atom": 96, "magnetic_order": "none"}, "notes_on_the_results": {"notes": ["Within 1.5 eV of the Fermi level the density of states, per eV and atom and averaged over about 0.1 eV, is highest (1.41) at the lower end of that range. Within 1.5 eV of the Fermi level it is lowest (0.31) at +0.05 eV."]}, "run_times": {"this_property": ["Our DFT code, r²SCAN single point with density of states (20 atoms, 176 k-points, 980-point k-mesh for the density of states): 81 s on 16 vCPUs (Intel Xeon)."]}}